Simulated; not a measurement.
{"formula": "Sr2Ag3ZnGa4", "space_group": "P-4m2", "property": "orbital make-up of the electronic states", "method": {"name": "r²SCAN, with Löwdin's projections of the states", "program": "our DFT code", "known_error": "In our tests on 61 crystals, our DFT code and VASP agreed within 0.05 eV on a centre and 1 point on a share nine times in ten, but another choice of orbitals often changes a share by 10 to 60% of itself, and typically moves a centre by 0.1 eV, or by 0.3 for an early metal's d and 0.7 for a metal's p."}, "notes": ["Our DFT code projects the states on free atoms' orbitals, made orthogonal by Löwdin's method, and our own script averages over energy, so counts and shares are approximate.", "A shell's centre is the mean energy of the middle 80% of its filled states, over all its element's atoms, and its marks are the means around their 10% and 90% points. Its count includes its share of the bonds, so a formally empty shell has one too.", "In our tests against measurement (in arXiv:1505.05245 and arXiv:2007.11150), r²SCAN put the d states of Zn and Cd 1.6 to 3.2 eV too high.", "Energies are from the Fermi level, and states are counted down to −12 eV, or −17 for Zn 3d, Ga 4s and Ga 4p. A shell may have gaps between its marks, so its centre is a mean and needn't be a level. Weight in a distant band can pull a mark far out, and the centre too.", "Densities of states are of both spins, and are converged to about 5%, except beside narrow peaks and in dips. Those at the Fermi level are averaged over about 0.1 eV, so beside a steep edge they take in its tail.", "The rest of the states lies in shells that aren't named, such as most elements' outer s, or in no orbital, as between the atoms. Most metals' empty p shells aren't projected on, so their neighbours' counts and shares take in part of that weight.", "The empty d shell of Sr is projected on for the shares, and not for the counts.", "The d shell of Sr is wide enough to take in part of the neighbours' states, so its weight at the Fermi level can be too high."], "structure": {"cell": {"a": 4.442, "c": 10.884}, "sites": [["Sr", "2g", 0, 0.5, 0.2471], ["Ag", "1a", 0, 0, 0], ["Ag", "2g", 0, 0.5, 0.6341], ["Zn", "1b", 0.5, 0.5, 0], ["Ga", "1c", 0.5, 0.5, 0.5], ["Ga", "1d", 0, 0, 0.5], ["Ga", "2g", 0, 0.5, 0.8741]], "relaxed_in": "r²SCAN", "starting_structure": "a calculated one from the Alexandria database"}, "values": {"filled_shells": {"Ag 4d": {"electrons_per_atom": 9.7, "centre_eV": -5.31, "lower_mark_eV": -6.0, "upper_mark_eV": -4.4}, "Zn 3d": {"electrons_per_atom": 10.0, "centre_eV": -7.38, "lower_mark_eV": -7.8, "upper_mark_eV": -6.9}, "Ga 4s": {"electrons_per_atom": 1.5, "centre_eV": -6.15, "lower_mark_eV": -8.4, "upper_mark_eV": -1.8}, "Ga 4p": {"electrons_per_atom": 2.7, "centre_eV": -2.34, "lower_mark_eV": -6.2, "upper_mark_eV": -0.3}}, "states_at_the_fermi_level_per_eV_per_atom": 0.42, "mean_states_per_eV_per_atom_in_ranges_from_the_fermi_level": {"−1.5 to 0 eV": 0.44, "−0.3 to 0 eV": 0.45, "0 to 0.3 eV": 0.44, "0 to 1.5 eV": 0.36}, "shares_at_the_fermi_level_percent": {"Ga 4p": 57, "Sr 4d": 24, "Ag 4d": 5, "Ga 4s": 5, "the rest": 9}, "states_at_the_fermi_level_per_eV_per_atom_of_its_element": {"Sr 4d": 0.51, "Ag 4d": 0.069, "Zn 3d": 0.014, "Ga 4s": 0.048, "Ga 4p": 0.59}}, "ground_state": {"method": "r²SCAN", "program": "our DFT code", "energy_above_hull_meV_per_atom": 51, "magnetic_order": "none"}, "notes_on_the_results": {"notes": ["Within 1.5 eV of the Fermi level the density of states, per eV and atom and averaged over about 0.1 eV, is highest (0.55) at −0.45 eV. Within 1.5 eV of the Fermi level it is lowest (0.30) at the upper end of that range."]}, "run_times": {"this_property": ["Our DFT code, r²SCAN single point with density of states, 2 runs (10 atoms, 256 k-points, 1,350-point k-mesh for the density of states): 40 to 41 s each on 16 vCPUs (AMD EPYC).", "Of these, the runs added for the analysis of the shells (methods run: r²SCAN) used 11 vCPU-minutes.", "Of these, the runs added for the analysis of the Fermi level (methods run: r²SCAN) used 11 vCPU-minutes.", "A calculation may also rest on runs that weren't added for it."]}}